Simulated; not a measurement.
{"formula": "SnSbBS4", "space_group": "P2_1", "property": "lattice thermal conductivity", "of": {"temperature_K": 300}, "method": {"name": "the phonons' Boltzmann equation by relaxation times, with three-phonon and isotope scattering, and wave-like tunnelling between branches, on forces from r²SCAN+rVV10", "program": "The DFT code and phono3py 4.13, with our own scripts for the force constants", "known_error": "In our tests near 300 K, some in PBEsol, crystals that were too anharmonic for this method or had imaginary modes came out at 0.3 to 4 times the measured value."}, "notes": ["The crystal is taken as perfectly ordered, and any mixing of its elements on one kind of site, as in a solid solution, would usually lower the conductivity, and greatly if their masses differ widely.", "Wavevectors q are in the reciprocal axes of the conventional cell.", "The values leave out spin–orbit coupling.", "The remaining notes are on the crystal's structure and ground state.", "The gap in r²SCAN+rVV10 is typically 20 to 30% too narrow, by our tests."], "caution": "Some of these results are doubtful; see the notes after them.", "structure": {"cell": {"a": 5.976, "b": 6.22, "c": 9.264, "beta": 108.03}, "sites": [["Sn", "2a", 0.2311, 0, 0.4376], ["Sb", "2a", 0.1975, 0.9277, 0.8389], ["B", "2a", 0.3386, 0.4254, 0.8007], ["S", "2a", 0.0586, 0.4209, 0.8367], ["S", "2a", 0.0884, 0.411, 0.4205], ["S", "2a", 0.4872, 0.1786, 0.7814], ["S", "2a", 0.4945, 0.6712, 0.7931]], "relaxed_in": "r²SCAN+rVV10", "starting_structure": "a guess, made by putting other elements into another crystal's structure, and relaxing or resizing it with learned potentials"}, "values": {"conductivity_W_per_m_K": null}, "ground_state": {"method": "r²SCAN+rVV10", "program": "dft", "energy_above_hull_meV_per_atom": 0, "magnetic_order": "none"}, "notes_on_the_results": {"notes": ["The conductivity isn't settled, since the fitted force constants give imaginary phonons, among them a long sound wave of 5i cm⁻¹ at q = (0, 0, 1/12) (in the Brillouin zone of P2_1), with 34% of its kinetic energy on S, 33% on Sb and 31% on Sn, which may be the fit's error or a real instability.", "With the imaginary modes simply left out, phono3py gives 1.0 W/(m K) at 300 K, as a mean over directions, with principal values from 0.55 to 1.8. That is by relaxation times and tunnelling, and without four-phonon scattering. It may be far off, and counts as no value. In our test in DFT, five real crystals with modes of up to 110i cm⁻¹ came out at 0.3 to 1.9 times their measured conductivities.", "In its harmonic spectrum, by frozen waves, a mode at Γ or on the zone's boundary is too soft, beside the calculation's noise, to be sure of its frequency or that it's real."]}, "run_times": {"this_property": ["Drawing of randomly displaced supercells: 2 s on 4 vCPUs (Intel Xeon).", "r²SCAN+rVV10 single point, 146 runs: from 6 s (42 atoms, 2×2×2 k-mesh) to 23 s (70 atoms, 12 k-points) on 16 vCPUs (AMD EPYC), summing to 29 min.", "r²SCAN DFPT permittivity and Born charges with their ground state (14 atoms, 60 k-points, further k-points of its own for the field's response): 22 s on 16 vCPUs (AMD EPYC).", "phono3py, harmonic phonons, after a fit of force constants to given forces (14 atoms, 567 q-points): 4.2 min on 16 vCPUs (AMD EPYC).", "phono3py, phonon Boltzmann transport by relaxation times with three-phonon scattering, after a fit of force constants to given forces (14 atoms, 567 q-points): 7.5 min on 16 vCPUs (AMD EPYC).", "Together these used 11 vCPU-hours."]}}